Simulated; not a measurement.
{"molecule": "RhCp(CO)(py)", "what": "How carbonyl(cyclopentadienyl)(pyridine)rhodium ionises, takes up an electron and breaks into ions, in the gas", "formula": "C11H10NORh", "ligands": {"Cp": "cyclopentadienyl", "CO": "carbonyl", "py": "pyridine"}, "about": "Each species is calculated as one molecule in vacuum, in its lowest form found. Molecules are chosen to fill series, and some have never been made.", "series": ["The ions of MCp(CO)(py), in the gas", "The ions of RhCp(CO)L (L neutral), in the gas", "Ions by the loss of Cp from MCp(CO)(py), in the gas", "Ions by the loss of Cp from RhCp(CO)L (L neutral), in the gas", "Ions by the loss of CO from MCp(CO)(py), in the gas", "Ions by the loss of CO from RhCp(CO)L (L neutral), in the gas", "Ions by the loss of py from MCp(CO)(py), in the gas", "Ions by the loss of L from RhCp(CO)L (L neutral), in the gas"], "method": {"program": "PySCF 2.15.1, with density fitting. Our own code converges most of its orbitals, by direct minimisation, moves the atoms, and does some of its sums in a faster order.", "structures": "Relaxed in ωB97X-D3(BJ) and def2-TZVP (def2-SVP on C and H past 12 atoms), with core potentials beyond Kr, and with diffuse s and p functions for an anion. Differences of its forces gave the harmonic vibrations. Hirshfeld's charges and spins rest on spherical, spin-restricted Hartree–Fock atoms in their ground configurations, with fractional fillings.", "search": "A neutral's shapes, conformers and spins were searched with the learned potential OrbMol-v2, and then with DFT. Each ion was relaxed in its likely spins, first in def2-SVP, from the neutral's structure, from forms that the potential proposed and, with up to 8 atoms, from stretched and bent ones. It's the lowest form that any start reached, even if its bonds changed. Other isomers weren't searched for, and may lie lower. For RhCp(py)⁺, a low form with other bonds that the search had passed over was then tried in ωB97M-V. Whatever its spin, such a further form is given only if, with the shared terms, it's over 0.05 eV below the first in ωB97M-V, and below it in another functional too.", "energies": "Differences of single points on those structures, with all electrons and scalar relativity (X2C), in x2c-TZVPPall with diffuse s, p and d functions (on H, x2c-TZVPall with a diffuse s). Each electronic state is the lowest found in ωB97X-D3(BJ), and the other methods start from it. Open shells are unrestricted, and so is a singlet where that was found to lower it. The main method is ωB97M-V, whose VV10 term is added after convergence, and B2GP-PLYP is a double hybrid. Each species has the spin that is lowest in ωB97M-V, unless all three other functionals put another lower. PBE0, and r²SCAN more so, tend to spread a hole or an extra electron too widely, which makes such ions too stable. An anion counts only if it holds its electron, in ωB97M-V and at its own structure, since the energy of one that doesn't depends on the basis.", "shared_terms": "Every method's value includes the same spin–orbit shift, from two-component X2C with Boettger's screening, in a split-valence basis, with 30% exact and 70% non-collinear Slater exchange, whose spin part is scaled where a transition metal's spin would otherwise change. In tests that scaling itself lowered a state by up to 0.14 eV (2% of an ionisation energy), and which states had it isn't recorded. The shift can also miss much of a degenerate level's lowering, which matters most in small radicals of heavy metals. Adiabatic values and thresholds are for 0 K, with the same unscaled zero-point energies. Vertical ones have none. An affinity is positive where the anion lies below the neutral.", "neutrals_whose_search_was_refined_in_PBE0-D3(BJ)_in_dft": ["RhCp(CO)(py)", "Cp", "RhCp(py)", "CO", "RhCp(CO)", "pyridine"]}, "checks_against_measurements": ["On 24 measured vertical ionisation energies of transition metals' compounds (d⁰ and d¹⁰ halides and oxides, metallocenes and two carbonyls), ωB97M-V is off by a mean of 0.22 eV (2.3%), which passes the limit of 5% that was set beforehand, as do its trends. It had no case like this one, so this counts as unchecked.", "On 23 measured adiabatic ionisation energies of transition metals' compounds (small oxides, carbonyls, Cp compounds and three monofluorides), ωB97M-V is off by a mean of 0.22 eV (2.9%), which passes the limit of 5% that was set beforehand, as do its trends. It had no case like this one, so this counts as unchecked.", "On 36 measured adiabatic electron affinities of transition metals' compounds (mostly oxides and carbonyls, with only two halides), ωB97M-V is off by a mean of 0.20 eV (9.8%), which passes the limit of 12% that was set beforehand, as do its trends. It had no case like this one, so this counts as unchecked.", "On 14 measured vertical detachment energies (two thirds of them of metal halides' closed-shell anions), ωB97M-V is off by a mean of 0.13 eV (2.7%), but that is too few to judge. It gave no value for 1 more. Its mean signed error is -2.0%, and its largest is 0.22 eV. Its differences between related molecules are 17% off, and 5 of the 5 that are clearly not zero have the right sign. The other methods' mean errors are PBE0-D3(BJ) 11.1% on 14, r²SCAN-D4 15.0% on 14, B2GP-PLYP-D3(BJ) 5.4% on 14, CCSD(T) 1.2% on 14.", "On 16 measured thresholds of dissociative ionisation (of halomethanes, three hydrides and three carbonyls), ωB97M-V is off by a mean of 0.25 eV (2.1%), which passes the limit of 3% that was set beforehand, as do its trends. It had no case like this one, so this counts as unchecked.", "Vertical affinities and the other thresholds have no check of their own."], "check_of_the_search": "120 of these molecules, of up to 25 atoms, were drawn at random and calculated again from other starts, with twice the search. Of 63 main-group ones, 59 kept their ionisation energies and adiabatic affinity within 0.05 eV (about 0.5% of an ionisation energy), and in 1 a value changed by over 0.2 eV or only one search found the ion. Of 57 with a transition metal, 54 kept their ionisation energies and adiabatic affinity within 0.05 eV (about 0.5% of an ionisation energy), and in none a value changed by over 0.2 eV or only one search found the ion.", "check_in_a_second_code": "Psi4 1.11 repeated ωB97M-V's single points for 56 small molecules drawn at random, from its own first guess and with no search for the electronic state. Of 99 adiabatic ionisation energies and affinities, 88 agree within 0.02 eV (about 0.2% of an ionisation energy, or 1% of an affinity), and 9 differ by over 0.1 eV. In 8 of those Psi4's total energies are the higher, as they would be if it stopped in a higher state. The median difference is 0.3 meV. ", "doubts": ["Some of these results are doubtful; see the notes after them."], "ionisation": {"vertical_ionisation_energy": {"eV": {"ωB97M-V": 6.19, "PBE0-D3(BJ)": 6.15, "r²SCAN-D4": 6.14, "B2GP-PLYP-D3(BJ)": 6.29}, "agreement": "They agree on its sign, and span 0.15 eV (2% of ωB97M-V's).", "of_which_eV": {"spin–orbit": -0.01}}, "adiabatic_ionisation_energy": {"eV": {"ωB97M-V": 5.93, "PBE0-D3(BJ)": 5.95, "r²SCAN-D4": 6.01, "B2GP-PLYP-D3(BJ)": 6.11}, "agreement": "They agree on its sign, and span 0.18 eV (3% of ωB97M-V's).", "of_which_eV": {"zero-point": 0.02, "spin–orbit": -0.01}}, "the_ion's_relaxation_from_the_neutral's_structure_in_ωB97M-V_eV": -0.28, "the_orbital_that_is_emptied_in_ωB97M-V": {"percent_on": {"Rh 4d": 49, "C 2p": 44, "O 2p": 4}, "rms_radius_Å": 1.9, "without_that_electron_it_is_a": "doublet"}}, "attachment": {"vertical_electron_affinity": {"eV": {"ωB97M-V": 0.06, "PBE0-D3(BJ)": 0.15, "r²SCAN-D4": 0.2, "B2GP-PLYP-D3(BJ)": -0.02}, "agreement": "They leave its sign open, as one is within 0.05 eV of zero, and span 0.22 eV (367% of ωB97M-V's).", "of_which_eV": {"spin–orbit": 0.0}}, "adiabatic_electron_affinity": {"eV": {"ωB97M-V": 0.39, "PBE0-D3(BJ)": 0.48, "r²SCAN-D4": 0.55, "B2GP-PLYP-D3(BJ)": 0.33}, "agreement": "They agree on its sign, and span 0.22 eV (56% of ωB97M-V's).", "of_which_eV": {"zero-point": 0.16, "spin–orbit": 0.0}}, "anion's_vertical_detachment_energy": {"eV": {"ωB97M-V": 0.5, "PBE0-D3(BJ)": 0.57, "r²SCAN-D4": 0.61, "B2GP-PLYP-D3(BJ)": 0.39}, "agreement": "They agree on its sign, and span 0.22 eV (44% of ωB97M-V's).", "of_which_eV": {"spin–orbit": 0.0}}, "the_ion's_relaxation_from_the_neutral's_structure_in_ωB97M-V_eV": -0.17, "the_extra_electron's_orbital_in_the_relaxed_anion_in_ωB97M-V": {"percent_on": {"C 2p": 69, "N 2p": 26}, "rms_radius_Å": 2.1, "without_that_electron_it_is_a": "singlet"}}, "breaking": {"a_threshold_is": "The least energy that an electron has to bring, for two parts at rest in their lowest forms. An ion can appear later than that, since no barrier or rate of breaking is calculated, and attachment happens only at the molecule's resonances, which aren't calculated either. A negative threshold means that the step gives out energy. To break a bond into neutrals or an ion pair, an electron usually has to excite the molecule first, which can take several eV more than the energy given. Only the breaks that are listed were calculated, and another, such as one within a ligand or the loss of H2 or HX, may need less.", "breaks": [{"parts": [{"species": "Rh(CO)(py)", "name": "carbonyl(pyridine)rhodium", "spins": {"Rh(CO)(py)": "doublet", "Rh(CO)(py)⁺": "triplet", "Rh(CO)(py)⁻": "singlet"}, "in_ωB97M-V_eV": {"adiabatic ionisation energy": 6.41, "adiabatic electron affinity, to Rh(CO)(py)⁻ (rearranged)": 1.0}, "notes": ["Rh(CO)(py)⁻ has 1 new Rh–C contact at a bonding distance (2.04 Å).", "In the search's def2-SVP, the lowest form with the neutral's bonds is a triplet 0.5 eV higher, which may not be a minimum."]}, {"species": "Cp", "name": "cyclopentadienyl radical", "spins": {"Cp": "doublet", "Cp⁺": "triplet", "Cp⁻": "singlet"}, "in_ωB97M-V_eV": {"adiabatic ionisation energy": 8.32, "adiabatic electron affinity": 1.78}}], "thresholds": [{"bond dissociation energy at 0 K": "RhCp(CO)(py) → Rh(CO)(py) + Cp", "eV": {"ωB97M-V": 2.97, "PBE0-D3(BJ)": 2.95, "r²SCAN-D4": 3.07, "B2GP-PLYP-D3(BJ)": 3.23}, "agreement": "They agree on its sign, and span 0.28 eV (9% of ωB97M-V's).", "of_which_eV": {"zero-point": -0.19, "spin–orbit": -0.07}}, {"dissociative ionisation": "e⁻ + RhCp(CO)(py) → Rh(CO)(py)⁺ + Cp + 2 e⁻", "eV": {"ωB97M-V": 9.38, "PBE0-D3(BJ)": 9.44, "r²SCAN-D4": 9.7, "B2GP-PLYP-D3(BJ)": 9.98}, "agreement": "They agree on its sign, and span 0.60 eV (6% of ωB97M-V's).", "of_which_eV": {"zero-point": -0.17, "spin–orbit": -0.06}, "dissociation_energy_of_RhCp(CO)(py)⁺_into_these_in_ωB97M-V_eV": 3.45}, {"dissociative ionisation": "e⁻ + RhCp(CO)(py) → Rh(CO)(py) + Cp⁺ + 2 e⁻", "eV": {"ωB97M-V": 11.29, "PBE0-D3(BJ)": 11.2, "r²SCAN-D4": 11.27, "B2GP-PLYP-D3(BJ)": 11.42}, "agreement": "They agree on its sign, and span 0.22 eV (2% of ωB97M-V's).", "of_which_eV": {"zero-point": -0.11, "spin–orbit": -0.07}, "dissociation_energy_of_RhCp(CO)(py)⁺_into_these_in_ωB97M-V_eV": 5.36}, {"dissociative attachment": "e⁻ + RhCp(CO)(py) → Rh(CO)(py)⁻ (rearranged) + Cp", "eV": {"ωB97M-V": 1.98, "PBE0-D3(BJ)": 1.66, "r²SCAN-D4": 1.45, "B2GP-PLYP-D3(BJ)": 1.53}, "agreement": "They agree on its sign, and span 0.53 eV (27% of ωB97M-V's).", "of_which_eV": {"zero-point": -0.26, "spin–orbit": 0.01}, "dissociation_energy_of_RhCp(CO)(py)⁻_into_these_in_ωB97M-V_eV": 2.37}, {"dissociative attachment": "e⁻ + RhCp(CO)(py) → Rh(CO)(py) + Cp⁻", "eV": {"ωB97M-V": 1.19, "PBE0-D3(BJ)": 1.22, "r²SCAN-D4": 1.38, "B2GP-PLYP-D3(BJ)": 1.4}, "agreement": "They agree on its sign, and span 0.21 eV (18% of ωB97M-V's).", "of_which_eV": {"zero-point": -0.18, "spin–orbit": -0.07}, "dissociation_energy_of_RhCp(CO)(py)⁻_into_these_in_ωB97M-V_eV": 1.58}, {"ion pair": "e⁻ + RhCp(CO)(py) → Rh(CO)(py)⁺ + Cp⁻ + e⁻", "eV": {"ωB97M-V": 7.6, "PBE0-D3(BJ)": 7.71, "r²SCAN-D4": 8.01, "B2GP-PLYP-D3(BJ)": 8.14}, "agreement": "They agree on its sign, and span 0.54 eV (7% of ωB97M-V's).", "of_which_eV": {"zero-point": -0.17, "spin–orbit": -0.06}}]}, {"parts": [{"species": "RhCp(py)", "name": "(cyclopentadienyl)(pyridine)rhodium", "spins": {"RhCp(py)": "singlet", "RhCp(py)⁺": "doublet", "RhCp(py)⁻": "doublet"}, "in_ωB97M-V_eV": {"adiabatic ionisation energy, to RhCp(py)⁺ (rearranged)": 6.22, "adiabatic electron affinity, to RhCp(py)⁻ (rearranged)": 0.53}, "notes": ["RhCp(py) has 4 further Rh–C contacts at a bonding distance (2.09, 2.10, 2.12 Å).", "RhCp(py)⁺ has 3 stretched or broken Rh–C bonds (4.32, 4.86 Å).", "In ωB97M-V a doublet form of RhCp(py)⁺ with the neutral's bonds lies 0.03 eV higher at 0 K, and gives an ionisation energy of 6.25 eV.", "RhCp(py)⁻ has 1 stretched or broken Rh–N bond (3.62 Å)."]}, {"species": "CO", "name": "carbon monoxide", "spins": {"CO": "singlet", "CO⁺": "doublet"}, "in_ωB97M-V_eV": {"adiabatic ionisation energy": 14.21}, "notes": ["No form of CO⁻ was found that holds its electron and lies less than 1 eV above CO, in ωB97X-D3(BJ) and without zero-point energy."]}], "thresholds": [{"bond dissociation energy at 0 K": "RhCp(CO)(py) → RhCp(py) + CO", "eV": {"ωB97M-V": 1.25, "PBE0-D3(BJ)": 1.5, "r²SCAN-D4": 1.67, "B2GP-PLYP-D3(BJ)": 1.37}, "agreement": "They agree on its sign, and span 0.42 eV (34% of ωB97M-V's).", "of_which_eV": {"zero-point": -0.1, "spin–orbit": 0.0}}, {"dissociative ionisation": "e⁻ + RhCp(CO)(py) → RhCp(py)⁺ (rearranged) + CO + 2 e⁻", "eV": {"ωB97M-V": 7.47, "PBE0-D3(BJ)": 7.75, "r²SCAN-D4": 8.01, "B2GP-PLYP-D3(BJ)": 7.94}, "agreement": "They agree on its sign, and span 0.54 eV (7% of ωB97M-V's).", "of_which_eV": {"zero-point": -0.08, "spin–orbit": -0.01}, "dissociation_energy_of_RhCp(CO)(py)⁺_into_these_in_ωB97M-V_eV": 1.53}, {"dissociative ionisation": "e⁻ + RhCp(CO)(py) → RhCp(py) + CO⁺ + 2 e⁻", "eV": {"ωB97M-V": 15.46, "PBE0-D3(BJ)": 15.47, "r²SCAN-D4": 15.5, "B2GP-PLYP-D3(BJ)": 15.39}, "agreement": "They agree on its sign, and span 0.11 eV (1% of ωB97M-V's).", "of_which_eV": {"zero-point": -0.09, "spin–orbit": 0.0}, "dissociation_energy_of_RhCp(CO)(py)⁺_into_these_in_ωB97M-V_eV": 9.53}, {"dissociative attachment": "e⁻ + RhCp(CO)(py) → RhCp(py)⁻ (rearranged) + CO", "eV": {"ωB97M-V": 0.72, "PBE0-D3(BJ)": 0.96, "r²SCAN-D4": 1.07, "B2GP-PLYP-D3(BJ)": 1.09}, "agreement": "They agree on its sign, and span 0.37 eV (51% of ωB97M-V's).", "of_which_eV": {"zero-point": -0.23, "spin–orbit": -0.01}, "dissociation_energy_of_RhCp(CO)(py)⁻_into_these_in_ωB97M-V_eV": 1.11}, {"ion pair": "e⁻ + RhCp(CO)(py) → RhCp(py)⁻ (rearranged) + CO⁺ + e⁻", "eV": {"ωB97M-V": 14.94, "PBE0-D3(BJ)": 14.94, "r²SCAN-D4": 14.9, "B2GP-PLYP-D3(BJ)": 15.11}, "agreement": "They agree on its sign, and span 0.21 eV (1% of ωB97M-V's).", "of_which_eV": {"zero-point": -0.23, "spin–orbit": -0.01}}]}, {"parts": [{"species": "RhCp(CO)", "name": "carbonyl(cyclopentadienyl)rhodium", "spins": {"RhCp(CO)": "singlet", "RhCp(CO)⁺": "doublet", "RhCp(CO)⁻": "doublet"}, "in_ωB97M-V_eV": {"adiabatic ionisation energy": 6.74, "adiabatic electron affinity": 1.44}}, {"species": "pyridine", "name": "pyridine", "spins": {"pyridine": "singlet", "pyridine⁺": "doublet"}, "in_ωB97M-V_eV": {"adiabatic ionisation energy": 9.12}, "notes": ["No form of pyridine⁻ was found that holds its electron and lies less than 1 eV above pyridine, in ωB97X-D3(BJ) and without zero-point energy."]}], "thresholds": [{"bond dissociation energy at 0 K": "RhCp(CO)(py) → RhCp(CO) + pyridine", "eV": {"ωB97M-V": 1.44, "PBE0-D3(BJ)": 1.51, "r²SCAN-D4": 1.63, "B2GP-PLYP-D3(BJ)": 1.65}, "agreement": "They agree on its sign, and span 0.21 eV (15% of ωB97M-V's).", "of_which_eV": {"zero-point": -0.09, "spin–orbit": -0.01}}, {"dissociative ionisation": "e⁻ + RhCp(CO)(py) → RhCp(CO)⁺ + pyridine + 2 e⁻", "eV": {"ωB97M-V": 8.18, "PBE0-D3(BJ)": 8.28, "r²SCAN-D4": 8.44, "B2GP-PLYP-D3(BJ)": 8.54}, "agreement": "They agree on its sign, and span 0.36 eV (4% of ωB97M-V's).", "of_which_eV": {"zero-point": -0.06, "spin–orbit": -0.01}, "dissociation_energy_of_RhCp(CO)(py)⁺_into_these_in_ωB97M-V_eV": 2.24}, {"dissociative ionisation": "e⁻ + RhCp(CO)(py) → RhCp(CO) + pyridine⁺ + 2 e⁻", "eV": {"ωB97M-V": 10.56, "PBE0-D3(BJ)": 10.46, "r²SCAN-D4": 10.45, "B2GP-PLYP-D3(BJ)": 10.78}, "agreement": "They agree on its sign, and span 0.33 eV (3% of ωB97M-V's).", "of_which_eV": {"zero-point": -0.15, "spin–orbit": -0.01}, "dissociation_energy_of_RhCp(CO)(py)⁺_into_these_in_ωB97M-V_eV": 4.62}, {"dissociative attachment": "e⁻ + RhCp(CO)(py) → RhCp(CO)⁻ + pyridine", "eV": {"ωB97M-V": -0.01, "PBE0-D3(BJ)": 0.01, "r²SCAN-D4": -0.02, "B2GP-PLYP-D3(BJ)": 0.01}, "agreement": "They leave its sign open, as one is within 0.05 eV of zero, and span 0.03 eV.", "of_which_eV": {"zero-point": -0.14, "spin–orbit": -0.01}, "dissociation_energy_of_RhCp(CO)(py)⁻_into_these_in_ωB97M-V_eV": 0.39}, {"ion pair": "e⁻ + RhCp(CO)(py) → RhCp(CO)⁻ + pyridine⁺ + e⁻", "eV": {"ωB97M-V": 9.11, "PBE0-D3(BJ)": 8.95, "r²SCAN-D4": 8.8, "B2GP-PLYP-D3(BJ)": 9.14}, "agreement": "They agree on its sign, and span 0.34 eV (4% of ωB97M-V's).", "of_which_eV": {"zero-point": -0.2, "spin–orbit": -0.01}}]}], "notes": ["In ωB97M-V the lowest dissociative ionisation here is e⁻ + RhCp(CO)(py) → RhCp(py)⁺ (rearranged) + CO + 2 e⁻, at 7.47 eV. It's the lowest in the other methods too.", "Of the thresholds given, the lowest whose ion keeps its own bonds is e⁻ + RhCp(CO)(py) → RhCp(CO)⁺ + pyridine + 2 e⁻, at 8.18 eV.", "In ωB97M-V the lowest dissociative attachment here is e⁻ + RhCp(CO)(py) → RhCp(CO)⁻ + pyridine, at -0.01 eV. It's the lowest in the other methods too."]}, "structures": [{"species": "RhCp(CO)(py)", "spin": "singlet", "in_ωB97X-D3(BJ)": {"parts": [{"part": "Rh", "count": 1, "Hirshfeld_charge_e": 0.17}, {"part": "Cp", "count": 1, "distances_Å": {"Rh–C": [2.174, 2.296, 2.298, 2.306, 2.306]}, "Hirshfeld_charge_e": -0.21}, {"part": "CO", "count": 1, "distances_Å": {"Rh–C": 1.828}, "Hirshfeld_charge_e": -0.17}, {"part": "py", "count": 1, "distances_Å": {"Rh–N": 2.093}, "Hirshfeld_charge_e": 0.2}], "angles_degrees": {"C–Rh–Cp": [138], "C–Rh–N": [91], "Cp–Rh–N": [131]}, "zero_point_energy_eV": 5.03, "atoms_Å": "Rh 0.000 0.000 0.000; C 1.117 1.717 1.059; C -0.021 2.257 0.435; C -1.163 1.558 0.971; C -0.720 0.719 2.058; C 0.685 0.765 2.065; H 2.153 1.998 0.863; H -0.040 3.014 -0.347; H -2.203 1.760 0.715; H -1.356 0.118 2.707; H 1.344 0.211 2.734; C -1.157 -0.740 -1.205; O -1.875 -1.223 -1.971; C 1.404 -2.640 -0.420; C 2.422 -3.528 -0.756; C 3.613 -3.025 -1.274; C 3.735 -1.646 -1.443; C 2.666 -0.829 -1.090; N 1.522 -1.314 -0.582; H 0.456 -2.983 -0.005; H 2.273 -4.600 -0.606; H 4.433 -3.696 -1.546; H 4.644 -1.199 -1.851; H 2.705 0.254 -1.216"}}, {"species": "RhCp(CO)(py)⁺", "spin": "doublet", "⟨S²⟩_in_ωB97M-V": 0.76, "spins_relaxed": ["doublet", "quartet"], "starts_relaxed": {"by the learned potential": 32, "by DFT": 3}, "in_ωB97X-D3(BJ)": {"parts": [{"part": "Rh", "count": 1, "Hirshfeld_charge_e": 0.37, "Hirshfeld_spin": 0.61}, {"part": "Cp", "count": 1, "distances_Å": {"Rh–C": [2.179, 2.195, 2.198, 2.24, 2.244]}, "Hirshfeld_charge_e": 0.22, "Hirshfeld_spin": 0.3}, {"part": "CO", "count": 1, "distances_Å": {"Rh–C": 1.932}, "Hirshfeld_charge_e": 0.07, "Hirshfeld_spin": 0.06}, {"part": "py", "count": 1, "distances_Å": {"Rh–N": 2.1}, "Hirshfeld_charge_e": 0.34, "Hirshfeld_spin": 0.04}], "angles_degrees": {"C–Rh–Cp": [130], "C–Rh–N": [95], "Cp–Rh–N": [134]}, "zero_point_energy_eV": 5.051, "atoms_Å": "Rh 0.000 0.000 0.000; C -0.688 0.468 2.084; C 0.711 0.727 1.949; C 0.891 1.794 1.003; C -0.385 2.109 0.471; C -1.363 1.274 1.125; H -1.146 -0.269 2.743; H 1.502 0.248 2.527; H 1.838 2.250 0.714; H -0.596 2.861 -0.290; H -2.439 1.301 0.954; C -0.957 -0.176 -1.669; O -1.549 -0.203 -2.633; C 1.042 -2.725 -0.752; C 1.955 -3.748 -0.980; C 3.317 -3.468 -0.883; C 3.714 -2.170 -0.559; C 2.740 -1.206 -0.337; N 1.427 -1.478 -0.432; H -0.033 -2.902 -0.825; H 1.594 -4.746 -1.234; H 4.060 -4.249 -1.061; H 4.769 -1.901 -0.475; H 3.006 -0.179 -0.081"}}, {"species": "RhCp(CO)(py)⁻", "spin": "doublet", "⟨S²⟩_in_ωB97M-V": 0.77, "starts_relaxed": {"by the learned potential": 28, "by DFT": 3}, "in_ωB97X-D3(BJ)": {"parts": [{"part": "Rh", "count": 1, "Hirshfeld_charge_e": 0.26, "Hirshfeld_spin": 0.02}, {"part": "Cp", "count": 1, "distances_Å": {"Rh–C": [2.233, 2.331, 2.331, 2.332, 2.334]}, "Hirshfeld_charge_e": -0.42, "Hirshfeld_spin": 0.01}, {"part": "CO", "count": 1, "distances_Å": {"Rh–C": 1.803}, "Hirshfeld_charge_e": -0.24, "Hirshfeld_spin": 0.0}, {"part": "py", "count": 1, "distances_Å": {"Rh–N": 2.051}, "Hirshfeld_charge_e": -0.6, "Hirshfeld_spin": 0.98}], "angles_degrees": {"C–Rh–Cp": [142], "C–Rh–N": [90], "Cp–Rh–N": [128]}, "zero_point_energy_eV": 4.866, "atoms_Å": "Rh 0.000 0.000 0.000; C 1.135 1.530 1.343; C 0.089 2.222 0.699; C -1.142 1.584 1.083; C -0.847 0.597 2.088; C 0.556 0.526 2.205; H 2.203 1.711 1.216; H 0.195 3.036 -0.017; H -2.141 1.895 0.774; H -1.574 -0.027 2.609; H 1.117 -0.169 2.830; C -0.992 -0.616 -1.375; O -1.616 -1.024 -2.267; C 1.571 -2.583 -0.035; C 2.577 -3.461 -0.351; C 3.650 -3.068 -1.211; C 3.576 -1.731 -1.712; C 2.541 -0.902 -1.358; N 1.522 -1.281 -0.501; H 0.744 -2.872 0.618; H 2.536 -4.471 0.071; H 4.458 -3.750 -1.484; H 4.344 -1.343 -2.391; H 2.472 0.119 -1.738"}}], "notes_on_the_results": {"doubts": ["ωB97M-V lies 0.31 eV outside the other functionals' range for e⁻ + RhCp(CO)(py) → Rh(CO)(py)⁻ (rearranged) + Cp, so the main value is unsure. In smaller compounds of transition metals where it did so, CCSD(T) usually lay towards the others.", "In PBE0-D3(BJ), Rh(CO)(py) slid away from the electronic state that it started in.", "The singlet of Rh(CO)(py)⁺ lies too close to its triplet to be sure of its spin.", "The methods disagree on the form of RhCp(py)⁺: another is lower in B2GP-PLYP-D3(BJ), by up to 0.10 eV.", "The methods disagree on the spin of RhCp(CO): the triplet is lower in r²SCAN-D4, by up to 0.03 eV. The relaxed RhCp(CO) is taken as the singlet in every method."]}, "run_times": ["ωB97X-D3(BJ) relaxations of a neutral species, with its vibrations, and its single points in four functionals and with spin–orbit coupling, and its ions at that structure, its Hartree–Fock orbitals and its dipole in small fields, in PySCF, 2 runs (22 to 24 atoms): 1,328 to 2,461 s each on 16 vCPUs (AMD EPYC, Intel Xeon).", "search over the ions' shapes, conformers and spins, with the learned potential OrbMol-v2, 6 runs (10 to 24 atoms): 28 to 236 s each on 4 vCPUs (AMD EPYC).", "ωB97X-D3(BJ) relaxations of a cation, with its vibrations, and its single points in four functionals and with spin–orbit coupling, in PySCF, 2 runs (22 to 24 atoms): 2,344 to 3,117 s each on 16 vCPUs (AMD EPYC).", "ωB97X-D3(BJ) relaxations of an anion, with its vibrations, and its single points in four functionals and with spin–orbit coupling, in PySCF, 2 runs (22 to 24 atoms): 2,520 to 2,624 s each on 16 vCPUs (AMD EPYC, Intel Xeon).", "search over shapes, conformers and spins, with the learned potential OrbMol-v2 (14 atoms): 31 s on 4 vCPUs (AMD EPYC).", "ωB97X-D3(BJ) relaxations of a neutral species, with its vibrations, and its single points in four functionals and with spin–orbit coupling, and its ions at that structure, its Hartree–Fock orbitals and its dipole in small fields, in PySCF, 2 runs (13 to 14 atoms): 1,160 to 1,927 s each on 8 vCPUs (AMD EPYC, Intel Xeon).", "ωB97X-D3(BJ) relaxations of a cation, with its vibrations, and its single points in four functionals and with spin–orbit coupling, in PySCF, 3 runs (13 to 22 atoms): 653 to 1,190 s each on 8 vCPUs (AMD EPYC).", "ωB97X-D3(BJ) relaxations of an anion, with its vibrations, and its single points in four functionals and with spin–orbit coupling, in PySCF, 2 runs (13 to 14 atoms): 1,075 to 1,712 s each on 8 vCPUs (AMD EPYC, Intel Xeon).", "ωB97X-D3(BJ) relaxations of a neutral species, with its vibrations, and its single points in four functionals and with spin–orbit coupling, and its ions at that structure, its Hartree–Fock orbitals and its dipole in small fields, in PySCF, 3 runs (2 to 11 atoms): 21 to 590 s each on 4 vCPUs (AMD EPYC).", "ωB97X-D3(BJ) relaxations of a cation, with its vibrations, and its single points in four functionals and with spin–orbit coupling, in PySCF, 3 runs (2 to 11 atoms): 26 to 1,861 s each on 4 vCPUs (AMD EPYC, Intel Xeon).", "ωB97X-D3(BJ) relaxations of an anion, with its vibrations, and its single points in four functionals and with spin–orbit coupling, in PySCF (10 atoms): 441 s on 4 vCPUs (AMD EPYC).", "ωB97X-D3(BJ) relaxations of an anion, in PySCF, 2 runs (2 to 11 atoms): 14 to 216 s each on 4 vCPUs (AMD EPYC)."]}